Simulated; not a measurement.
{"formula": "HfZr2Sn", "space_group": "P4/mmm", "property": "orbital make-up of the electronic states", "method": {"name": "r²SCAN, with Löwdin's projections of the states", "program": "our DFT code", "known_error": "In our tests on 61 crystals, our DFT code and VASP agreed within 0.05 eV on a centre and 1 point on a share nine times in ten, but another choice of orbitals often changes a share by 10 to 60% of itself, and typically moves a centre by 0.1 eV, or by 0.3 for an early metal's d and 0.7 for a metal's p."}, "notes": ["Our DFT code projects the states on free atoms' orbitals, made orthogonal by Löwdin's method, and our own script averages over energy, so counts and shares are approximate.", "A shell's centre is the mean energy of the middle 80% of its filled states, over all its element's atoms, and its marks are the means around their 10% and 90% points. Its count includes its share of the bonds, so a formally empty shell has one too.", "Energies are from the Fermi level, and states are counted down to −17 eV. A shell may have gaps between its marks, so its centre is a mean and needn't be a level. Weight in a distant band can pull a mark far out, and the centre too.", "Densities of states are of both spins, and are converged to about 5%, except beside narrow peaks and in dips. Those at the Fermi level are averaged over about 0.1 eV, so beside a steep edge they take in its tail.", "The rest of the states lies in shells that aren't named, such as most elements' outer s, or in no orbital, as between the atoms. Most metals' empty p shells aren't projected on, so their neighbours' counts and shares take in part of that weight.", "These states are calculated without spin–orbit coupling, which would split Hf 5d and Sn 5p."], "structure": {"cell": {"a": 4.422, "c": 4.508}, "sites": [["Hf", "1a", 0, 0, 0], ["Zr", "2e", 0, 0.5, 0.5], ["Sn", "1c", 0.5, 0.5, 0]], "relaxed_in": "r²SCAN", "starting_structure": "a calculated one from the Alexandria database"}, "values": {"filled_shells": {"Hf 5d": {"electrons_per_atom": 3.0, "centre_eV": -1.71, "lower_mark_eV": -4.5, "upper_mark_eV": -0.4}, "Zr 4d": {"electrons_per_atom": 3.2, "centre_eV": -1.63, "lower_mark_eV": -4.1, "upper_mark_eV": -0.3}, "Sn 5s": {"electrons_per_atom": 1.3, "centre_eV": -8.32, "lower_mark_eV": -9.0, "upper_mark_eV": -6.5}, "Sn 5p": {"electrons_per_atom": 3.1, "centre_eV": -3.14, "lower_mark_eV": -4.7, "upper_mark_eV": -1.2}}, "states_at_the_fermi_level_per_eV_per_atom": 0.89, "mean_states_per_eV_per_atom_in_ranges_from_the_fermi_level": {"−1.5 to 0 eV": 0.93, "−0.3 to 0 eV": 0.75, "0 to 0.3 eV": 1.19, "0 to 1.5 eV": 0.74}, "shares_at_the_fermi_level_percent": {"Zr 4d": 61, "Hf 5d": 19, "Sn 5p": 10, "the rest": 10}, "states_at_the_fermi_level_per_eV_per_atom_of_its_element": {"Hf 5d": 0.69, "Zr 4d": 1.09, "Sn 5s": 0.017, "Sn 5p": 0.35}}, "ground_state": {"method": "r²SCAN", "program": "our DFT code", "energy_above_hull_meV_per_atom": 79, "magnetic_order": "none"}, "notes_on_the_results": {"notes": ["Within 1.5 eV of the Fermi level the density of states, per eV and atom and averaged over about 0.1 eV, is highest (1.42) at +0.45 eV. It stays above half of that from −0.08 to +0.72 eV. Within 1.5 eV of the Fermi level it is lowest (0.14) at +1.10 eV."]}, "run_times": {"this_property": ["Our DFT code, r²SCAN single point with density of states (4 atoms, 8×8×8 k-mesh, 15×15×15 k-mesh for the density of states): 23 s on 4 vCPUs (AMD EPYC)."]}}